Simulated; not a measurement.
{"formula": "Sc2Te5O13", "space_group": "P-1", "property": "Bader charges", "method": {"name": "r²SCAN+rVV10, with Bader's analysis of the density", "program": "our DFT code", "known_error": "In our tests on over 100 crystals, our DFT code's and VASP's mean charges of an element differed by 0.01 e in the median, and by about 0.3 e at most, in perchlorates, where our DFT code's match a calculation with all the electrons."}, "notes": ["Sites are numbered by element in the order of the structure's list, and are given only where an element's atoms differ by 0.05 e or more.", "A Bader charge is not an oxidation state: in a salt it's usually smaller, and in an alloy it also counts how the atoms share the space.", "Our own script averages the atoms' charges, and gives any maximum of the density on a bond between two like atoms of a non-metal or metalloid to those atoms.", "The values leave out spin–orbit coupling.", "The remaining notes are on the crystal's structure and ground state.", "The gap in r²SCAN+rVV10 is typically 20 to 30% too narrow, by our tests."], "values": {"mean_charges_e": {"Sc": 2.17, "Te": 2.42, "O": -1.27}, "charges_of_unlike_sites_e": {"Te1": 2.46, "Te2": 2.4, "Te3": 2.41, "Te4": 2.4, "Te5": 2.44}, "mean_basin_volumes_Å3": {"Sc": 8.5, "Te": 16.8, "O": 13.7}}, "structure": {"cell": {"a": 6.598, "b": 8.531, "c": 10.371, "alpha": 86.46, "beta": 86.27, "gamma": 74.06}, "sites": [["Sc", "2i", 0.0105, 0.2548, 0.2463], ["Sc", "2i", 0.4478, 0.9563, 0.8093], ["Te", "2i", 0.1432, 0.86, 0.0991], ["Te", "2i", 0.1648, 0.2983, 0.6374], ["Te", "2i", 0.2657, 0.8984, 0.478], ["Te", "2i", 0.2888, 0.3813, 0.9745], ["Te", "2i", 0.4545, 0.4114, 0.2992], ["O", "2i", 0.0256, 0.8543, 0.5666], ["O", "2i", 0.0471, 0.3286, 0.0509], ["O", "2i", 0.0673, 0.7721, 0.2827], ["O", "2i", 0.0785, 0.5126, 0.6962], ["O", "2i", 0.1422, 0.0022, 0.9111], ["O", "2i", 0.2301, 0.0171, 0.1844], ["O", "2i", 0.3051, 0.7309, 0.7784], ["O", "2i", 0.3192, 0.2444, 0.2915], ["O", "2i", 0.3367, 0.0072, 0.6148], ["O", "2i", 0.3543, 0.2178, 0.7703], ["O", "2i", 0.3504, 0.4932, 0.1171], ["O", "2i", 0.449, 0.6854, 0.5193], ["O", "2i", 0.4794, 0.1763, 0.0152]], "relaxed_in": "r²SCAN+rVV10", "starting_structure": "a calculated one from the Materials Project"}, "ground_state": {"method": "r²SCAN+rVV10", "program": "our DFT code", "energy_above_hull_meV_per_atom": 0, "magnetic_order": "none"}, "run_times": {"this_property": ["Our DFT code, r²SCAN+rVV10 single point with Bader charges (40 atoms, 72 k-points): 42 s on 16 vCPUs (AMD EPYC)."]}}